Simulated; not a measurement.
{"property": "adsorption energy", "adsorbate": "AlCl3", "adsorbate_name": "aluminium trichloride", "adsorbate_formula": "AlCl3", "surface": "Mo(110), with half a layer of O in threefold hollows (2×1)", "series": ["Adsorption of the methylaluminium chlorides on Mo(110), with half a layer of O in threefold hollows (2×1), changing the number of Cl", "Adsorption of compounds of Al on Mo(110), with half a layer of O in threefold hollows (2×1), changing the ligands", "Adsorption of AlCl3 on metals with adsorbed O, changing the metal, with its usual cover of O", "Adsorption of AlCl3 on the metals, nitrides and oxides that meet in selective deposition, changing the surface"], "definition": "The energy of the slab with one adsorbate, less those of the relaxed clean slab and the free adsorbate, so that a negative one means binding. It has no zero-point, thermal or spin–orbit term.", "method": "Plane-wave PAW DFT, with a dipole correction and Gaussian smearing of 0.2 eV, extrapolated to none. r²SCAN+rVV10 relaxed the slabs at a cutoff of 570 eV with a Γ-centred 3×3 mesh. rev-vdW-DF2 and vdW-DF2 each relaxed the lowest structure and its references again, with no search of its own (so a looser form may be lower in it) and with the slab scaled to its own lattice, at 510 eV (570 for vdW-DF2). The free adsorbate is in a box, at Γ with 0.01 eV of smearing. The DFT code's cutoffs are the middle of a smooth edge, and its single points have its search for lower electronic states. The slab's runs have no spin.", "slab": "The slab was cut from the bulk crystal, with 4 atomic layers. The lowest 2 are held at the bulk's places. Its cell has 64 Mo and 8 O, and one adsorbate on one side, which is 0.89 per nm².", "search": "The learned potential PET-MAD with D3 and another learned potential proposed poses from 208 starts and 48 further moves. DFT took a few steps in 13 trials, and went on to relax 6. The search was for the whole molecule, and didn't look for its reactions, whose products may lie much lower. Starts were put in contact, so a barrier may lie between the gas and a structure here.", "known_errors": "This sort of face wasn't checked against measurements. On others r²SCAN+rVV10 mostly bound small adsorbates too strongly, with mean errors of 23% for atoms, radicals and CO on bare metals, 31% for other molecules there and 41% on bare conducting compounds. Against the RPA on its own structures, on Cu, Ru, Mo and TiN, r²SCAN+rVV10 bound molecules more strongly by 0.42 eV on average (44%, in 38 cases), and atoms and radicals by 0.45 eV (12%, in 17). rev-vdW-DF2 did so by 21% and 13%. In 70 random cases, two searches that were at least as thorough as this one differed by over 0.05 eV in five (by up to 1.2 eV, or about 50%), and in a sixth only one of them found a minimum with the molecule whole. So a lower structure is missed in a few per cent or more. In 25 cases, 1.3 to 2 times the area moved the energy by 0.02 eV on average (1%), and 0.19 at most. On ten metallic faces two more held layers moved CO's and O's energies by 0.06 eV on average (2%), and by 0.13 at most.", "notes": ["The pattern of O is borrowed from W(110).", "The energies count from a single molecule, but its vapour can be largely dimers or larger clusters, from which it would bind less strongly."], "adsorption_energy_eV": {"r²SCAN+rVV10": -2.22, "rev-vdW-DF2": -1.94, "vdW-DF2": -1.67}, "agreement": "The 3 functionals agree on the sign. They span 0.55 eV, or 25% of r²SCAN+rVV10's value.", "the_same_from_half_of_Al2Cl6_eV": {"r²SCAN+rVV10": -1.5, "rev-vdW-DF2": -1.31, "vdW-DF2": -1.18}, "lower_product_from_another_start": {"about": "So in r²SCAN+rVV10 the whole adsorbate is at best metastable. The barrier to this wasn't calculated and may be high, and other products may lie lower.", "binding": "It is split into AlCl2 (bonded to the surface's O) and Cl (bonded to the surface's Mo). Within the adsorbate 1 Al–Cl bond opened.", "energy_from_the_same_zero_eV": {"r²SCAN+rVV10": -2.97, "rev-vdW-DF2": -2.6, "vdW-DF2": -2.13}}, "log10_of_the_desorption_rate_per_s": {"about": "Only an estimate, which takes the binding energy for the barrier. Its prefactor of 1e16 per second is assumed, and could be off by two or three powers of ten. Each 0.1 eV of error in the energy is about another, and r²SCAN+rVV10 mostly binds too strongly, so the true rate is probably higher, and may lie outside the range. A reaction may come first.", "150 °C": {"r²SCAN+rVV10": -10, "range_over_the_functionals": [-10, -4]}, "300 °C": {"r²SCAN+rVV10": -4, "range_over_the_functionals": [-4, 1]}}, "in_r²SCAN+rVV10": {"geometry": {"about": "A bond here is a distance within 0.4 Å of the sum of two covalent radii, or 0.3 Å with H.", "binding": "Its Al is bonded to 1 O of the surface; 2 of its Cl are each bonded to 1 Mo of the surface.", "bonds_to_the_surface": {"adsorbate Al (which had bonds to 3 Cl) to surface O (which had bonds to 3 Mo)": {"ang": [1.78], "bond_index_ICOBI": [0.54]}, "adsorbate Cl (which had bonds to 1 Al) to surface Mo (which had 1 O among its neighbours)": {"ang": [2.68, 2.77], "bond_index_ICOBI": [0.24, 0.2]}}, "height_of_its_lowest_Cl_over_the_outermost_O_ang": 1.46, "its_most_changed_bonds_free_and_adsorbed_ang": {"Al–Cl": [[2.066, 2.204], [2.066, 2.196], [2.066, 2.072]]}, "angles_free_and_adsorbed_deg": {"at its bonded Al": [[120.0, 120.0, 120.0], [97.8, 115.3, 119.4]]}, "largest_move_in_the_slab_but_for_H_ang": {"O": 0.18}, "shortest_distance_to_its_periodic_images_ang": 7.58}, "parts_of_the_energy_eV": {"straining_the_slab": 0.53, "straining_the_adsorbate": 1.01, "joining_the_two_in_those_shapes": -3.76}, "rVV10's_term_within_the_whole_eV": -0.51, "bader_charges_e": {"net_on_the_adsorbate's_atoms": 0.17, "at_its_closest_bonds_before_and_after": {"adsorbate Al (which had bonds to 3 Cl)": [2.44, 2.5], "surface O (which had bonds to 3 Mo)": [-1.09, -1.4], "adsorbate Cl (which had bonds to 1 Al)": [-0.81, -0.76], "surface Mo (which had 1 O among its neighbours)": [0.37, 0.44]}}, "dipole_of_the_free_adsorbate_debye": 0.0, "work_function_clean_and_covered_eV": [5.17, 5.37], "d_band_centre_of_the_clean_site_from_the_fermi_level_eV": {"Mo": -0.37}, "vibrations": {"about": "Harmonic and unscaled. The slab is fixed but for atoms bonded to the adsorbate (unless 6.5 or more times as heavy as their partner), so some modes are partly the slab's. The zero-point change is with all of it fixed. The adsorbed list has only modes with over 12% of their kinetic energy on the adsorbate, so it may lack the Al–O stretching against the surface, in which mostly the slab's lighter atom moves. Modes against the surface are rough, and those under 100 cm⁻¹ aren't listed.", "free_per_cm": [626, 624, 385, 200, 146, 145], "adsorbed_per_cm": [729, 575, 437, 404, 391, 308, 253, 199, 196, 174, 168, 160, 151, 146, 141, 123, 117], "change_of_zero_point_energy_on_adsorption_eV": 0.03}, "other_relaxed_structures": [{"binding": "Its Al is bonded to 1 O of the surface; 1 of its Cl is bonded to 2 Mo of the surface.", "closest_bonds": ["adsorbate Al (which had bonds to 3 Cl) to surface O (which had bonds to 3 Mo), 1.79 Å", "adsorbate Cl (which had bonds to 1 Al) to surface Mo (which had 1 O among its neighbours), 2.68 Å"], "energy_from_the_same_zero_eV": -2.22}, {"binding": "Its Al is bonded to 1 O of the surface; 1 of its Cl is bonded to 1 Mo of the surface.", "closest_bonds": ["adsorbate Al (which had bonds to 3 Cl) to surface O (which had bonds to 3 Mo), 1.80 Å", "adsorbate Cl (which had bonds to 1 Al) to surface Mo (which had 1 O among its neighbours), 2.62 Å"], "energy_from_the_same_zero_eV": -2.15}], "structure": {"about": "In Å, from the slab's nearest atom, with z along the outward normal.", "cell_ang": [[10.891, 0.0, 0.0], [-3.63, 10.268, 0.0], [0.0, 0.0, 29.0]], "adsorbate": ["Al -0.88 0.05 1.55", "Cl -1.76 -1.95 1.32", "Cl 0.29 0.45 3.21", "Cl -2.74 1.21 1.40"], "nearest_atoms_of_the_slab": ["O 0.00 0.00 0.00", "Mo -2.39 1.61 -1.23", "Mo -1.53 -1.03 -1.29", "O -0.80 2.55 -0.16", "O 0.89 -2.65 -0.15", "O -4.60 -2.68 -0.18", "Mo -0.54 -3.52 -1.32", "Mo -3.17 -3.63 -1.30", "O -5.50 -0.11 -0.17", "Mo -4.97 1.52 -1.28", "Mo 0.51 1.57 -1.31", "Mo -4.08 -1.05 -1.29", "Mo 1.39 -1.02 -1.25"]}}, "as_the_other_functionals_relaxed_it": {"rev-vdW-DF2": {"lattice_longer_by_percent": 0.1, "bond_from_its_Al_to_O_ang": 1.8}, "vdW-DF2": {"lattice_longer_by_percent": 2.7, "binding": "Its Al is bonded to 1 O of the surface; 1 of its Cl is bonded to 1 Mo of the surface.", "bond_from_its_Al_to_O_ang": 1.83}}, "orbital_levels_from_the_vacuum_eV": {"about": "An empty level within 1.2 eV of the vacuum is left out.", "r²SCAN+rVV10": {"free_adsorbate": {"highest_filled": -8.32, "lowest_empty": -1.8}}}, "runs_below": "They are those on the slab with its adsorbate, and any that ran out of memory. The references' had like inputs, and are left out with their warnings. The first steps were stopped after six on purpose, which the DFT code can call a failure.", "run_times": ["relaxations with a learned potential, and not DFT (76 atoms): 8 s on one shared H100.", "search for poses with the learned potential PET-MAD-S 1.6.0 and D3 (76 atoms): 702 s on 16 vCPUs (AMD EPYC).", "r²SCAN+rVV10 first steps from several poses in the DFT code, 4 runs (76 atoms): 801 to 1,662 s each on 8 vCPUs (AMD EPYC).", "r²SCAN+rVV10 relaxation, 4 runs (76 atoms): 180 to 617 s each on 8 vCPUs (AMD EPYC).", "r²SCAN+rVV10 forces at displaced structures, for vibrations, in the DFT code (76 atoms): 10,167 s on 8 vCPUs (AMD EPYC).", "r²SCAN+rVV10 single point, 4 runs (76 atoms): 234 to 555 s each on 16 vCPUs (AMD EPYC).", "run in the DFT code that needed more memory, 3 runs: 243 to 533 s each on 8 vCPUs (AMD EPYC).", "rev-vdW-DF2 relaxation, 2 runs (76 atoms): 579 to 755 s each on 8 vCPUs (AMD EPYC).", "rev-vdW-DF2 single point, 2 runs (76 atoms): 53 to 98 s each on 16 vCPUs (AMD EPYC).", "vdW-DF2 relaxation, 2 runs (76 atoms): 237 to 634 s each on 16 vCPUs (AMD EPYC).", "vdW-DF2 single point, 2 runs (76 atoms): 81 to 89 s each on 16 vCPUs (AMD EPYC)."]}